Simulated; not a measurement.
{"formula": "Ca4Bi2Te", "space_group": "I-42d", "property": "spin–orbit splittings at the band edges", "method": {"name": "r²SCAN with spin–orbit coupling", "program": "dft", "known_error": "In our tests on 11 semiconductors with no atom heavier than tellurium, r²SCAN's split-off energies were typically 5% under the measured ones (in Carrier and Wei, arXiv:cond-mat/0403409), while its gaps are usually too narrow, and its spin splittings have had only one test against measurement (Sakano et al., arXiv:1205.3005)."}, "notes": ["The bands, and so the gap, were made self-consistent with spin–orbit coupling, with no atom moved.", "Coordinates of k are in the reciprocal axes of the conventional cell.", "The remaining notes are on the crystal's structure and ground state.", "Without spin–orbit coupling, the gap in r²SCAN+rVV10 of a compound of Pb, Bi or Po can be far wider than the real one, as it is in PbTe and Bi₂Te₃.", "With spin–orbit coupling a gap in r²SCAN+rVV10 is usually too narrow, so it needn't be nearer the real one than the gap without."], "values": {"r²SCAN_gap_without_the_coupling_eV": 1.47, "r²SCAN_gap_with_the_coupling_eV": 1.0, "valence_top_at": "Γ", "conduction_bottom_at": "near k = (0.75, 0.25, 0.17)", "valence_spin_splitting_meV": 0, "valence_spin_splitting_coefficient_α_eV_Å": 0.1, "conduction_spin_splitting_meV": 3}, "structure": {"cell": {"a": 9.551, "c": 9.551}, "sites": [["Ca", "16e", 0.0746, 0.1758, 0.3061], ["Bi", "8d", 0.369, 0.25, 0.125], ["Te", "4a", 0, 0, 0]], "relaxed_in": "r²SCAN+rVV10", "starting_structure": "a guess, made by putting other elements into another crystal's structure, and relaxing or resizing it with learned potentials"}, "ground_state": {"method": "r²SCAN+rVV10", "program": "dft", "energy_above_hull_meV_per_atom": 0, "magnetic_order": "none"}, "notes_on_the_results": {"notes": ["Without the coupling, the valence edge at Γ has three levels within 193 meV. With it, the second pair of levels there lies 109 meV lower than the first, and the third 1.18 eV lower. The closest fit to one threefold level has a split-off energy of 1.12 eV. That doesn't count as a value, since without the coupling another level lies 874 meV lower, and the coupling here may be strong enough to mingle the two.", "Without the coupling, the conduction edge isn't a threefold level that lies clear of the other bands, so it gets no split-off energy.", "Spins at the valence edge: the band's two branches lie within 1 meV of each other. Near Γ they part by 2αk, with a linear coefficient α of 0.10 eV Å across [0 0 1] and next to nothing along it. The two branches carry next to no spin.", "Spins at the conduction edge: the band's two branches lie 3.5 meV apart. The edge is a valley away from the k-points at which time reversal makes them meet, so it has no linear coefficient. Of such points the band comes nearest to the edge at the zone-boundary point k = (0.5, 0.5, 0), 39 meV higher, near which its branches part by 2αk, with α of 0.43 eV Å along [1 1 0] and next to nothing across it."]}, "run_times": {"this_property": ["r²SCAN single point, 2 runs (14 atoms): 11 s (3×3×3 k-mesh) and 22 s (5×5×5 k-mesh) on 4 vCPUs (AMD EPYC).", "r²SCAN single point with band energies (14 atoms, 3×3×3 k-mesh, bands at 42 k-points): 19 s on 16 vCPUs (AMD EPYC).", "r²SCAN single point with band energies (14 atoms, 3×3×3 k-mesh, bands at 16 k-points): 32 s on 4 vCPUs (AMD EPYC).", "r²SCAN+SOC single point with band energies (14 atoms, 3×3×3 k-mesh, with a search for the band edges over many further k-points): 84 s on 16 vCPUs (AMD EPYC).", "Together these used 32 vCPU-minutes."]}}